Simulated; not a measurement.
{"film": "amorphous InGaZnO₄ of low density (5.53 g/cm³)", "defect": "one added H", "method": "Plane-wave PAW DFT in VASP 6.6.1, with the potentials In_d, Ga_d_GW, Zn, O and H, at 450 eV, in a periodic amorphous cell of about 72 metal atoms, made self-consistent at the one k-point (¼, ¼, ¼). Each run begins with a rough one in PBEsol, which in a charged cell gives a BRMIX warning, as it starts from neutral atoms. Every run is a single point at a structure that r²SCAN relaxed in our DFT code, in a cell that a learned potential had quenched. A defect's structure is a minimum from a search about one site. It needn't be the lowest there, nor its charge the stable one. The cell has one defect for about 100 O, and a uniform background cancels any charge. Its O are matched to the perfect film's by the least movement, which also names any vacant site, and a distance from the defect is from the nearest of that site and its H. r²SCAN and LAK are meta-GGAs, and HSE06 is a screened hybrid. A quadrupole coupling, as NMR sees it, is C_Q = eQV_zz/h, where V_zz is the largest principal value in size of the electric field gradient at the nucleus, with the atoms at rest and no spin. η is that tensor's asymmetry, from 0 to 1, and near 1 the sign of C_Q means little. Q is 2.85783 for ²H, −25.58 for ¹⁷O, 772 for ¹¹⁵In, 107 for ⁷¹Ga and 122 for ⁶⁷Zn, in mb (Pyykkö, Mol. Phys. 116, 1328, 2018), the last good to 8%. The cores are frozen, so their polarisation is left out. The atoms described are any H, any hydroxyl's O, the nearest metal to any H on metal and, where electrons are trapped, the nearby metal or pair of metals whose spheres gain most s electrons in r²SCAN. Beside an H, those must also match the metals that hold the electrons in our DFT code. If that leaves no O or no metal, the most changed one is added, which is that within 4 Å whose 1s level the defect moves most, up or down. In, Ga and Zn count as bonded to O within 2.65, 2.35 and 2.5 Å, and to H within 2.45, 2.2 and 2.25, and H to O within 1.3.", "film's_making": "The film is modelled by 8 cubic, periodic and stoichiometric cells of 168 atoms, with no surface and no hydrogen of their own. A learned potential cooled each from a melt, at 10 K/ps from 1,900 to 700 K, in a swollen box that it then released, which left it less dense, with wider voids. r²SCAN relaxed the cells to zero pressure, though a cube keeps a shear stress of about 1 GPa, and aged them: it put a vacancy (neutral, and +2) or a proton at each O, or a hydride beside each metal atom, relaxed, undid that and relaxed again, and kept any form that was over 0.04 eV lower with no O–O or metal–metal bond. A wider search can still find lower ones. A sputtered or ALD film isn't made so, and its structure may differ.", "known_errors": "Against PySCF's r²SCAN with all electrons in 11 small molecules, the gradients at In, Ga and Zn were on average 10 to 12% too small with the usual potentials, and 2 to 4% with semicore ones, which free the next s and p shells. With either they were about 4% too small at O, and 3% too large at H. In four cells of amorphous InGaZnO₄, semicore potentials raised In's by 10%, Ga's by 9% and Zn's by 4%. No value here is corrected for that. In five defects' cells with the usual potentials, a cutoff of 600 eV or four k-points moved an element's in r²SCAN by under 1% on average. No larger cell was tried, and no second code has repeated a film.", "lab_check": "Against seven measured couplings of Zn, Ga and O in crystalline oxides and hydroxides, r²SCAN's median miss was 20%, which misses our bar of 15%, LAK's 20% and HSE06's 18%. r²SCAN's were 20 to 26% too small at three Ga, 43% at the one Zn, and up to 17% too large at three O. With semicore potentials, which we tried afterwards, its median miss was 18%. We found none at In or H, or in a film.", "series": "Quadrupole couplings: added H atoms in amorphous InGaZnO₄ of low density (5.53 g/cm³)", "cell": {"name": "cell 7, site 152", "atoms_with_no_defect": "In24 Ga24 Zn24 O96", "side_Å": 13.14, "film's_density_g/cm³": 5.53}, "charge": "+1", "hydrogen_is": "a hydroxyl", "atoms_within_4_Å_of_the_defect_or_described_below,_by_their_numbers_in_this_cell,_xyz_in_Å": "H 168: 0.00 0.00 0.00; O 145: 0.87 -0.38 -0.23; O 158: -1.68 1.20 1.16; In 2: 2.19 1.22 -0.70; In 10: 1.65 -1.67 1.28; O 144: 0.18 -0.78 2.60; Zn 66: -1.67 -0.50 2.22; Zn 56: -0.59 2.70 1.06; O 107: 0.25 -1.02 -2.81; O 129: 1.10 2.85 0.07; In 12: 0.29 -2.65 -1.60; O 152: -1.76 -2.72 -1.03; O 142: 0.60 -3.33 0.46; O 111: 2.61 1.24 1.86; O 104: -2.47 -2.07 1.45; Zn 48: 1.11 1.01 3.22; O 151: 1.86 1.67 -2.77; O 113: -1.76 1.09 -3.15; Zn 55: -3.49 -1.59 -0.33; Zn 50: -1.37 -3.56 0.73; Ga 42: -1.29 -0.53 -3.70; O 120: 3.35 -0.45 -2.08", "nuclei": [{"nucleus": "²H of atom 168", "is": "a hydroxyl's H", "neighbours_(and_how_many_O_each_metal_has)": "nearest O at 0.972 and 2.37 Å; its O has In at 2.13 Å (6 O), In at 2.13 Å (5 O)", "C_Q_MHz": {"r²SCAN": 0.281, "LAK": 0.281, "HSE06": 0.282}, "η": {"r²SCAN": 0.06, "LAK": 0.07, "HSE06": 0.06}}, {"nucleus": "¹⁷O of atom 145", "is": "a hydroxyl's O", "neighbours_(and_how_many_O_each_metal_has)": "In at 2.13 Å (6 O), In at 2.13 Å (5 O); H at 0.972 Å", "from_the_defect_Å": 0.97, "in_the_perfect_film": "In at 2.06 Å (5 O), In at 2.07 Å (5 O), In at 2.23 Å (6 O)", "moved_from_there_Å": 0.67, "in_the_perfect_film_in_r²SCAN": {"C_Q_MHz": 4.48, "η": 0.88}, "C_Q_MHz": {"r²SCAN": -6.6, "LAK": -6.86, "HSE06": -6.57}, "η": {"r²SCAN": 0.82, "LAK": 0.74, "HSE06": 0.85}}, {"nucleus": "¹¹⁵In of atom 10", "is": "the most changed metal within 4 Å", "neighbours": "O at 2.05, 2.07, 2.13, 2.13 and 2.17 Å; nearest metal Ga at 2.94 Å", "from_the_defect_Å": 2.67, "in_the_perfect_film": "O at 2.07, 2.08, 2.08, 2.16 and 2.18 Å; nearest metal Ga at 2.94 Å", "moved_from_there_Å": 0.13, "in_the_perfect_film_in_r²SCAN": {"C_Q_MHz": 287, "η": 0.53}, "C_Q_MHz": {"r²SCAN": 221, "LAK": 218, "HSE06": 233}, "η": {"r²SCAN": 0.29, "LAK": 0.3, "HSE06": 0.31}}], "other_atoms_within_4_Å": {"columns": "the atom (and its neighbours), its distance from the defect in Å, C_Q in MHz in the perfect film in r²SCAN, the same here in r²SCAN, LAK and HSE06, and η here in r²SCAN", "rows": ["O 158 (GaZn2) 2.37 4.61 4.98 4.75 5.15 0.04", "In 2 (6 O, was 5 O) 2.60 132 -153 -153 -159 0.59", "O 144 (InGaZn2) 2.72 1.83 -1.59 -1.62 1.66 0.99", "Zn 66 (4 O) 2.82 21.9 20.1 20.4 20.2 0.18", "Zn 56 (4 O) 2.96 -26.0 -24.1 -24.3 -25.2 0.62", "O 107 (In2Ga, was In2GaZn) 3.00 4.50 6.24 5.83 6.45 0.10", "O 129 (In3Zn) 3.05 -2.26 -2.04 -1.82 -2.22 0.34", "In 12 (5 O, was 6 O) 3.11 245 245 244 259 0.28", "O 152 (InGaZn2) 3.40 -1.65 -1.70 -1.55 -1.81 0.68", "O 142 (In2Zn2) 3.41 1.27 -1.29 -1.17 -1.37 0.59", "O 111 (In2Zn2) 3.44 -1.45 -1.94 -1.90 -2.11 0.90", "O 104 (InZn3) 3.54 -1.98 -1.68 -1.55 -1.72 0.31", "Zn 48 (4 O) 3.55 -19.3 -19.5 -19.7 -20.3 0.57", "O 151 (In2Ga) 3.73 5.54 5.37 4.99 5.57 0.43", "O 113 (Ga2) 3.76 5.01 4.88 4.54 5.05 0.88", "Zn 55 (5 O) 3.85 14.9 -15.2 -15.4 -15.8 0.77", "Zn 50 (4 O) 3.88 22.7 22.2 22.7 22.6 0.49", "Ga 42 (4 O) 3.95 -24.4 -21.5 -21.3 -22.4 0.35", "O 120 (In3Ga, was In2Ga2) 3.97 3.23 2.70 2.54 2.84 0.54"]}, "run_times": ["r²SCAN ground state, with core levels and field gradients, in VASP, 2 runs (168 to 169 atoms): 681 to 983 s each on 16 vCPUs (AMD EPYC, Intel Xeon).", "LAK ground state, with core levels and field gradients, in VASP (169 atoms): 669 s on 16 vCPUs (Intel Xeon).", "HSE06 ground state, with core levels and field gradients, in VASP (169 atoms): 3,726 s on 16 vCPUs (AMD EPYC)."]}